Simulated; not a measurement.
{"formula": "AgSbCl6", "space_group": "C2/m", "property": "band gap", "method": {"name": "HSE06, without phonons or spin–orbit coupling, but for the values that name the coupling", "program": "dft", "known_error": "In our tests on 80 compounds of Cu or Ag, HSE06 missed the measured gap by 0.35 eV on average, and was usually too narrow."}, "notes": ["HSE06's band edges were sought on its k-mesh, at points where the ground state's bands lie at or near their edges, and where its own levels pointed to a narrower gap. So a place that symmetry doesn't fix is usually taken from those bands, and is only rough.", "The change that spin–orbit coupling makes to the gap is from HSE06 made self-consistent with it.", "Coordinates of k are in the reciprocal axes of the conventional cell."], "structure": {"cell": {"a": 6.429, "b": 10.663, "c": 6.267, "beta": 107.64}, "sites": [["Ag", "2a", 0, 0, 0], ["Sb", "2d", 0, 0.5, 0.5], ["Cl", "4i", 0.2593, 0, 0.7245], ["Cl", "8j", 0.2184, 0.3396, 0.7372]], "relaxed_in": "r²SCAN+rVV10", "starting_structure": "a calculated one from the Open Quantum Materials Database"}, "values": {"band_gap_eV": 2.02, "gap_type": "indirect", "valence_top_at": "zone-boundary point k = (0, 1, 0)", "conduction_bottom_at": "near k = (0.21, 0, −0.14)", "least_direct_gap_eV": 2.18, "least_direct_gap_at": "near k = (0.2, 0, −0.19)", "band_gap_with_spin_orbit_eV": 2.01, "least_direct_gap_with_spin_orbit_eV": 2.18}, "ground_state": {"method": "r²SCAN+rVV10", "program": "dft", "energy_above_hull_meV_per_atom": 17, "band_gap_eV": 1.11, "band_gap_with_spin_orbit_eV": 1.1, "magnetic_order": "none"}, "notes_on_the_results": {"notes": ["The remaining notes are on the crystal's structure and ground state.", "The crystal lies 17 meV per atom above another structure of this formula, one built by analogy with a form of NaSbCl₆, in space group P4_2/m."]}, "run_times": {"this_property": ["HSE06 single point with band energies, 2 runs (8 atoms): 10 s (3×3×3 k-mesh, bands at 3 k-points) and 28 s (84 k-points, bands at 9 k-points) on 16 vCPUs (Intel Xeon).", "HSE06+SOC single point with band energies (8 atoms, 3×3×3 k-mesh, bands at 3 k-points): 1.9 min on 16 vCPUs (Intel Xeon).", "Together these used 40 vCPU-minutes."]}}